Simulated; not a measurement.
{"formula": "Zr2Si", "space_group": "I4/mmm", "property": "optical response and colour of a metal", "method": {"name": "r²SCAN", "program": "dft", "known_error": "In our tests on 21 metals, its reflectance near 633 nm missed the measured one by 4 percentage points in the median, but by 19 to 28 in copper, TiN and AuAl₂, and in an earlier test by 38 in VN."}, "notes": ["The spectrum is that of independent particles, without local fields or spin–orbit coupling. The free electrons' damping isn't calculated, but taken as 0.1 eV. The transitions between bands are smeared by 0.1 eV, and their lifetimes, which would smooth peaks and dips, are left out.", "A reflectance is a flat surface's at normal incidence, and the colour is that of its mirror reflection in daylight. They and ε are means over polarisations. The film is free-standing and has that mean ε, and the sunlight is AM1.5G. The sphere is far smaller than the wavelength, and a value for a range is a mean over photon energy.", "The lowest plasmon is taken as the first energy at which ε₁ rises through zero with an ε₂ under 2, or under 5 if that zero is sharp. The strongest peak of energy loss can lie far higher. Over 8 eV ε₁ often grazes zero, so the plasmon can be many eV wide, and another zero could have counted. Its energy hasn't been tested against measurement."], "structure": {"cell": {"a": 3.911, "c": 15.296}, "sites": [["Zr", "4c", 0, 0.5, 0], ["Zr", "4e", 0, 0, 0.1803], ["Si", "4e", 0, 0, 0.3617]], "relaxed_in": "r²SCAN", "starting_structure": "a calculated one from the Alexandria database"}, "values": {"unscreened_plasma_energy_of_free_electrons_eV": 4.29, "least_unscreened_plasma_energy_over_polarisations_eV": 3.62, "polarisation_of_plasmon_and_onset": "across c", "lowest_plasmon_eV": 16.75, "interband_onset_eV": null, "reflectance_percent": {"450 nm": 49, "550 nm": 55, "633 nm": 56, "650 nm": 56}, "permittivity_at_633_nm": {"ε1": -0.11, "ε2": 23}, "interband_ε2": {"0.5 eV": 55, "0.75 eV": 43, "1 eV": 30, "1.25 eV": 24, "1.5 eV": 27, "2 eV": 23, "3 eV": 14, "5 eV": 8.9}, "plasmonic_quality_−ε1/ε2_at_633_nm": 0.0, "colour_CIELAB": {"L*": 79, "a*": 0, "b*": 5, "C*": 5}, "sunlight_absorbed_by_an_opaque_piece_percent": 42, "daylight_through_a_10_nm_film_percent": 22, "width_of_hyperbolic_range_eV": 0.0, "absorption_of_a_small_sphere_in_water_um2_per_um3": {"400 to 700 nm": 15, "700 to 1350 nm": 5.1}, "mean_interband_ε2_from_800_to_2500_nm": 34}, "ground_state": {"method": "r²SCAN", "program": "dft", "energy_above_hull_meV_per_atom": 99, "magnetic_order": "none"}, "notes_on_the_results": {"notes": ["The free electrons' plasma energy is 4.29 eV (4.6 across c and 3.6 along c). The plasmon is given for light polarised across c, where the crystal conducts best. That polarisation's ε₁ first rises through zero at 2.58 eV, but with an ε₂ of 14 that is too damped to count as a plasmon. The lowest zero that is sharp, or has little loss, is the plasmon at 16.75 eV.", "Up to 8 eV, the mean ε₂ of the transitions between bands has a local peak of 9.8 at 6.3 eV. For light polarised across c, the ε₂ of the transitions between bands is already over 1 at 0.3 eV, the lowest energy that is looked at, so no onset is given. A clear window, in which it stays under 1 just above the plasmon, is looked for only where the plasmon lies under 5 eV.", "At 633 nm, by axis, ε is −1.8 + 20i across c and 3.3 + 31i along c. Depending on the polarisation, it reflects 55% across c and 59% along c, a contrast of 4 points.", "The absorption of a small sphere of it in water has no strong, clear peak between 0.5 and 5 eV, but rises to 55 μm² per μm³ by 5 eV. The sphere's plasmon needs ε₁ near −3.5 and a small ε₂.", "From 0.75 eV to 2.02 eV, ε₁ is negative for one polarisation and positive for another, and that is the widest of several such stretches. But to count as hyperbolic it has to be larger in size than ε₂ in both, and no such range is 0.05 eV wide. Within that stretch it comes nearest at 1.14 eV, where ε is −9.8 + 28i across c and 7.5 + 21i along c.", "The remaining notes are on the crystal's structure and ground state.", "The crystal lies 99 meV per atom above another structure of this formula, a measured one (COD 2310931) in space group I4/mcm."]}, "run_times": {"this_property": ["r²SCAN single point with independent-particle optics (6 atoms, 512 k-points, 84 bands, k·p interpolation between the k-points): 41 s on 4 vCPUs (AMD EPYC)."]}}